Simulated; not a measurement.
{"formula": "Ag2Cd3P10", "space_group": "R3m", "property": "point defect", "of": {"defect": "Cd vacancy"}, "method": {"name": "HSE06 supercell at one k-point, with the atoms held where r²SCAN left them after a search in PBEsol, and corrected for its size", "program": "VASP 6.6.1, with our DFT code for the band gap and the permittivities, and pydefect 0.10.1 for the correction"}, "notes": ["Charges from +2 to −2 were calculated, in a supercell of 60 atoms whose images lie 10.8 Å apart. There, at one mean-value k-point, away from Γ, VASP relaxed eleven defect structures with PBEsol, and then, with r²SCAN, the best at each charge that the defect held. A relaxation stops, often at its first step in the second functional, once it is predicted to gain under 4 meV more in the first or 8 meV in the second, and that gain is counted. One that runs out of steps may have up to 50 meV left. The size correction (after Kumagai and Oba) uses a static permittivity of 12.7 to 12.9 by axis.", "The remaining notes are on the crystal's structure and ground state.", "The gap in r²SCAN is typically 20 to 30% too narrow, by our tests."], "caution": "Some of these results are doubtful; see the notes after them.", "values": {"host_band_gap_eV": 1.53, "stable_charges": [0, -2], "further_charges_may_be_stable": true, "transition_levels": [{"charges": "0/-2", "above_valence_band_eV": 0.94, "below_conduction_band_eV": 0.59}]}, "structure": {"cell": {"a": 7.642, "c": 18.471}, "sites": [["Ag", "3a", 0, 0, 0], ["Ag", "3a", 0, 0, 0.4004], ["Cd", "9b", 0.1288, 0.8712, 0.8713], ["P", "3a", 0, 0, 0.5343], ["P", "9b", 0.1598, 0.8402, 0.7293], ["P", "9b", 0.1773, 0.8227, 0.2408], ["P", "9b", 0.1782, 0.8218, 0.3592]], "relaxed_in": "r²SCAN", "starting_structure": "a guess, made by putting other elements into another crystal's structure, and relaxing or resizing it with learned potentials"}, "ground_state": {"method": "r²SCAN", "program": "our DFT code", "energy_above_hull_meV_per_atom": 0, "magnetic_order": "none"}, "notes_on_the_results": {"notes": ["VASP then ran HSE06 on three of the defect's structures and on the perfect cell, with the atoms held. Those are the states that were stable in r²SCAN or might become so, and the hybrid hasn't tested any other charge. The valence-band top is the perfect cell's highest level, moved by r²SCAN's step from its k-point to the true top, and the gap of 1.5 eV is HSE06's by our DFT code.", "As the Fermi level rises through the gap, the defect's charge goes from 0 to −2. (0/−2) lies 0.94 eV above the valence-band top and 0.59 eV below the conduction-band bottom. It takes more than one electron at once, but there the charge −1 lies 0.06 eV higher, so near that a negative U isn't shown. No positive state was found to be stable in the gap.", "Counting from the valence-band top, the study from r²SCAN's energies, in the same gap, has (0/−2) at 0.86 eV.", "At a charge of 0, its 3 nearest P (at first 2.64 Å away) move about 0.15 Å inwards, its nearest Ag (at first 2.92 Å away) moves about 0.6 Å outwards, and its 2 nearest Cd (at first 2.95 Å away) move about 0.5 Å outwards. At a charge of −2, its 3 nearest P (at first 2.64 Å away) move about 0.1 Å inwards, its nearest Ag (at first 2.92 Å away) moves by under 0.05 Å on average, and its 2 nearest Cd (at first 2.95 Å away) move about 0.2 Å inwards.", "The study in r²SCAN has these doubts, which the hybrid hasn't tested. Two or more of the vacancy's holes can bond the anions around it in many ways, and the search began from few of those. In our tests on cations' vacancies a wider one lowered some states by over 1 eV, and changed the stable charges of 25 of 38, mostly by adding a positive one low in the gap. So at the charges that hold that many holes the energy may be too high, and a stable charge or a level may be missing or wrong."], "on_the_method": {"known_error": "This sort of defect wasn't checked systematically, but donors' levels deeper than 0.1 eV were 0.3 eV from measured ones on average, and anion vacancies' 0.5 eV."}}, "run_times": {"this_property": ["Our DFT code, r²SCAN single point (15 atoms, 3×3×3 k-mesh): 4 s on 4 vCPUs (AMD EPYC).", "Our DFT code, HSE06 single point with band energies (15 atoms, 4×4×4 k-mesh, bands at 1 k-point): 99 s on 16 vCPUs (Intel Xeon).", "Our DFT code, r²SCAN single point with band energies (15 atoms, 4×4×4 k-mesh, bands at 4 k-points): 8 s on 4 vCPUs (AMD EPYC).", "Our DFT code, r²SCAN DFPT Γ-point phonons, permittivity and Born charges with their ground state (15 atoms, 4×4×4 k-mesh, further k-points of its own for the field's response): 64 s on 16 vCPUs (Intel Xeon).", "pydefect, finite-size charge corrections, 13 runs: 2 to 3 s each on 4 vCPUs, summing to 29 s.", "Its runs, timed or not, include those on the perfect crystal, and the semilocal search for the defect's structures."]}}